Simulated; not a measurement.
{"material": "amorphous SiO₂/largely crystalline HfO₂ with an oxide layer of Mg, at 10.9×10¹⁴ cations/cm²", "family": "thinner and thicker dipole layers between amorphous silica and largely crystalline hafnia", "design": {"dopant": "Mg", "codopant": null, "share": 50, "cations": 12}, "added_cations_1e14_per_cm2": {"Mg": 10.88}, "method": "Learned potentials made this structure. NEP89 quenched the two films, and PET-MAD relaxed them, and then, with every mass set to 25 u, melted the middle of the stack at 5000 K, held it at 3200 K for 4.5 ps, cooled it to 1400 K in 9 ps and then to 100 K, and relaxed it. r²SCAN at 500 eV (PAW, Γ point, dipole correction) then relaxed it for up to 12 steps, towards 0.12 eV/Å. Atoms tagged 0 stayed where the potentials put them, and those tagged 2 moved as one body. The undoped stacks' and crystalline oxides' values were calculated beforehand in the DFT code, with the same PAW files. A threshold shift is the vacuum step of a blank, which is the same stack with a layer of HfO₂, less this stack's. The blank's layer has as many cations as this one. What HSE06 adds to the blank is taken from a blank with eight. No cell was tested for whether bonds still join the silica to the hafnia.", "check_against_measurements": "At this dose the method failed its check. With La, Al and Y, mean shifts from the blank were 0.37 V off, where predicting no shift gives 0.29, though the three came out in the measured order. From the stack with no layer, which wasn't the check's zero, they were 0.20 V off. The measured values were interpolated or scaled from other doses, and the other elements and quantities are unchecked at this one. Measured with Mg alone, in other stacks: −0.2 V (Ritzenthaler et al., ICICDT 2015) and −0.5 V (Sato et al., VLSI Symposium 2008), both at unknown doses.", "limits": "There is no silicon channel, gate metal or fixed charge, and the layer was put at the interface by hand. The potentials have no explicit long-range electrostatics. PET-MAD's energies favour large dipoles more than r²SCAN's do, so it probably exaggerates differences between layers. The slab's free faces can set its gap. The melt's height is fixed by an assumed volume for each oxide, which the added thickness mostly repeats.", "note": "This is one small glass. Its step scatters from glass to glass by 0.6 to 1.2 V, depending on the layer, so only the mean of many is a prediction. A state's shares are as the DFT code divides it among the atoms, and another division would give other shares.", "zero_of_the_shifts": "The blank only adds HfO₂ to HfO₂, which should shift nothing, yet its vacuum step lies 0.41 ± 0.05 V from that of the stack with no layer, for an unknown cause. So the zero of these shifts is unsure by about that much, and those from the blank were mostly more negative than the measured ones.", "threshold_shift_of_all_cells_V": {"mean": -0.498, "standard_error": 0.091, "cells": 128, "mean_from_the_stack_with_no_layer": -0.088}, "r2SCAN": {"vacuum_step_hafnia_less_silica_eV": -1.549, "slab_gap_eV": 4.202, "highest_filled_state_shares": {"O": 0.94, "Si": 0.01, "Hf": 0.03, "Mg": 0.02}, "lowest_empty_state_shares": {"O": 0.39, "Si": 0.0, "Hf": 0.61, "Mg": 0.0}, "threshold_shift_V": -0.165, "largest_force_left_eV_per_angstrom": 0.041, "dopants": {"Mg": {"effective_coordination_number": 4.38, "oxygen_bond_angstrom": 2.042, "share_of_its_oxygens_on_Si": 0.41, "share_of_its_oxygens_on_Hf": 0.62}}, "Si_O_Si_bridges": 41, "oxygens_on_one_Si": 14, "O_O_bonds": 0}, "structure_from_the_learned_potentials": {"cell_angstrom": [10.5, 10.5, 29.0], "elements": "O Si Si O O Si Si O O Si O O O O O O Si Si O O O O O Si O O O O O Si O O Si Si Si O O O O O Si O Si O O Si O Si O O O O O O Si Si Si O Si O Si O O O O O Si Si Si O O O O O O O Hf O O Hf Hf O Hf O Hf O O Hf O O O Hf O O Hf O Hf O O Hf O O O O Hf O O O Hf Hf O O O Hf O Hf O Hf O O O Hf O Hf O Hf O O O Hf O O Hf O O Hf O Hf O O O Hf O O Mg O O O Mg O O O Mg Mg Mg Mg Mg Mg O O Mg Mg Mg O O O O Mg", "tags": "011101101001001000001100111100000101100011010011010001100011010011011000122121121211212112122221111211222212211222212111211221121211122122112122111111111111111111111111", "positions_angstrom": [[3.617, 1.126, 7.536], [1.568, 1.411, 10.988], [8.07, 0.166, 11.862], [8.254, 0.882, 10.439], [2.63, 7.328, 5.709], [5.02, 6.098, 12.732], [5.595, 0.632, 13.009], [6.095, 4.151, 5.946], [5.63, 6.605, 14.177], [1.507, 3.139, 6.332], [9.418, 0.23, 6.163], [1.411, 7.777, 9.949], [2.141, 4.634, 6.093], [0.182, 6.115, 6.155], [5.938, 2.214, 12.833], [10.441, 2.784, 6.0], [6.279, 2.517, 6.137], [1.749, 6.162, 6.485], [7.219, 9.412, 7.015], [8.988, 1.961, 8.086], [2.848, 1.658, 10.016], [8.235, 6.646, 12.915], [2.459, 2.173, 5.435], [8.832, 9.543, 7.116], [6.145, 2.99, 10.337], [3.804, 8.898, 10.695], [9.891, 7.061, 11.224], [2.696, 8.667, 13.328], [9.32, 8.074, 6.72], [2.61, 7.685, 8.805], [4.846, 8.746, 6.476], [6.202, 2.205, 7.735], [6.778, 5.261, 6.937], [9.314, 7.753, 12.56], [9.443, 6.507, 7.091], [0.248, 1.328, 10.042], [8.093, 3.599, 12.195], [1.699, 2.822, 7.927], [9.465, 6.393, 8.723], [7.808, 2.2, 5.685], [0.2, 4.803, 14.747], [5.475, 7.078, 11.451], [3.26, 8.761, 6.252], [9.093, 4.546, 14.501], [5.09, 1.649, 5.42], [9.194, 1.832, 6.461], [5.74, 4.7, 12.352], [3.094, 9.577, 12.043], [9.324, 9.931, 8.614], [0.674, 5.11, 10.438], [3.969, 6.852, 9.118], [2.619, 8.9, 7.73], [6.53, 4.688, 8.436], [1.754, 10.422, 11.627], [6.532, 3.396, 11.864], [3.077, 2.262, 8.563], [6.088, 8.315, 7.382], [6.265, 6.781, 6.892], [0.226, 6.56, 9.899], [1.619, 2.588, 12.11], [3.602, 1.123, 5.905], [8.63, 1.0, 13.117], [8.343, 5.433, 6.592], [1.749, 6.509, 8.093], [6.515, 10.278, 11.983], [0.972, 3.462, 15.137], [5.746, 3.326, 8.814], [9.379, 0.922, 9.288], [4.911, 7.79, 10.138], [5.972, 8.356, 9.015], [3.092, 10.142, 5.402], [4.138, 3.494, 8.663], [5.955, 0.285, 14.538], [0.141, 7.876, 21.574], [0.19, 9.627, 23.529], [9.226, 5.929, 19.26], [1.556, 9.625, 22.054], [3.212, 6.542, 15.681], [8.733, 2.136, 16.116], [6.804, 2.618, 22.073], [10.446, 7.664, 19.478], [5.393, 0.873, 21.584], [10.312, 0.696, 16.349], [3.88, 9.297, 16.233], [9.396, 4.37, 23.165], [0.986, 7.427, 17.799], [8.248, 9.623, 23.594], [0.025, 4.47, 19.494], [1.16, 1.379, 17.814], [7.916, 4.368, 21.786], [8.339, 6.754, 16.171], [6.804, 6.12, 22.072], [2.991, 9.623, 23.588], [8.25, 6.123, 23.594], [1.555, 2.624, 22.051], [6.545, 9.659, 19.878], [5.179, 8.04, 19.362], [0.618, 0.664, 14.508], [6.634, 2.503, 19.847], [6.808, 9.62, 22.068], [3.977, 9.743, 19.296], [3.558, 7.308, 18.42], [5.434, 2.619, 23.545], [5.389, 4.368, 21.586], [1.554, 6.125, 22.054], [2.67, 7.876, 21.77], [9.361, 2.829, 19.194], [7.919, 7.87, 21.781], [9.394, 7.872, 23.164], [5.486, 4.24, 19.362], [6.216, 6.141, 19.79], [5.39, 7.864, 21.586], [8.249, 2.618, 23.598], [9.396, 0.872, 23.163], [5.435, 6.117, 23.545], [4.719, 0.541, 16.084], [0.139, 4.374, 21.573], [5.163, 0.87, 19.427], [3.251, 1.203, 15.023], [1.07, 9.498, 16.485], [0.192, 2.625, 23.53], [2.681, 2.831, 18.411], [6.415, 0.812, 17.655], [4.137, 4.373, 23.166], [5.434, 9.621, 23.535], [2.417, 6.006, 17.361], [1.264, 6.101, 20.007], [2.673, 0.873, 21.768], [9.084, 0.503, 18.257], [4.138, 7.872, 23.166], [4.089, 2.66, 19.868], [6.208, 7.987, 17.631], [0.082, 0.999, 19.464], [2.669, 4.377, 21.77], [0.19, 6.123, 23.531], [7.84, 2.37, 17.916], [0.144, 0.878, 21.572], [4.139, 0.872, 23.165], [0.941, 9.6, 19.752], [1.346, 2.649, 19.991], [7.921, 0.871, 21.778], [9.977, 7.881, 16.252], [2.992, 2.624, 23.581], [2.992, 6.126, 23.586], [1.83, 2.142, 14.063], [4.095, 0.252, 12.563], [3.409, 5.817, 12.662], [10.242, 8.103, 13.876], [7.665, 6.436, 18.025], [6.896, 4.18, 17.87], [3.962, 1.455, 17.73], [0.716, 5.324, 13.247], [7.604, 9.589, 17.97], [1.931, 4.616, 11.842], [2.178, 6.765, 13.945], [2.47, 9.125, 17.991], [9.692, 10.03, 13.872], [8.556, 2.679, 14.098], [1.278, 4.322, 17.923], [3.87, 4.535, 18.097], [2.276, 9.882, 14.945], [9.398, 5.1, 12.167], [4.879, 7.573, 15.899], [0.603, 6.086, 15.703], [9.057, 9.703, 15.782], [8.902, 9.269, 12.084], [9.056, 8.267, 18.182], [7.59, 6.005, 14.577]]}, "structure_after_r2SCAN": {"cell_angstrom": [10.5, 10.5, 29.0], "elements": "O Si Si O O Si Si O O Si O O O O O O Si Si O O O O O Si O O O O O Si O O Si Si Si O O O O O Si O Si O O Si O Si O O O O O O Si Si Si O Si O Si O O O O O Si Si Si O O O O O O O Hf O O Hf Hf O Hf O Hf O O Hf O O O Hf O O Hf O Hf O O Hf O O O O Hf O O O Hf Hf O O O Hf O Hf O Hf O O O Hf O Hf O Hf O O O Hf O O Hf O O Hf O Hf O O O Hf O O Mg O O O Mg O O O Mg Mg Mg Mg Mg Mg O O Mg Mg Mg O O O O Mg", "tags": "011101101001001000001100111100000101100011010011010001100011010011011000122121121211212112122221111211222212211222212111211221121211122122112122111111111111111111111111", "positions_angstrom": [[3.617, 1.126, 7.536], [1.498, 1.398, 10.937], [7.898, 0.078, 11.725], [8.118, 0.846, 10.342], [2.63, 7.328, 5.709], [4.92, 6.054, 12.643], [5.463, 0.58, 12.911], [6.095, 4.151, 5.946], [5.472, 6.564, 14.095], [1.507, 3.139, 6.332], [9.418, 0.23, 6.163], [1.4, 7.768, 9.94], [2.141, 4.634, 6.093], [0.182, 6.115, 6.155], [5.878, 2.159, 12.806], [10.441, 2.784, 6.0], [6.279, 2.517, 6.137], [1.749, 6.162, 6.485], [7.219, 9.412, 7.015], [8.988, 1.961, 8.086], [2.799, 1.636, 9.996], [8.102, 6.55, 12.742], [2.459, 2.173, 5.435], [8.832, 9.543, 7.116], [6.067, 2.933, 10.325], [3.747, 8.889, 10.618], [9.883, 6.98, 11.168], [2.576, 8.638, 13.196], [9.32, 8.074, 6.72], [2.61, 7.685, 8.805], [4.846, 8.746, 6.476], [6.202, 2.205, 7.735], [6.778, 5.261, 6.937], [9.17, 7.673, 12.417], [9.443, 6.507, 7.091], [0.151, 1.366, 10.05], [8.026, 3.524, 12.078], [1.699, 2.822, 7.927], [9.465, 6.393, 8.723], [7.808, 2.2, 5.685], [0.068, 4.745, 14.609], [5.432, 7.053, 11.415], [3.26, 8.761, 6.252], [8.984, 4.448, 14.329], [5.09, 1.649, 5.42], [9.194, 1.832, 6.461], [5.696, 4.658, 12.354], [2.989, 9.569, 11.937], [9.324, 9.931, 8.614], [0.695, 5.068, 10.328], [3.969, 6.852, 9.118], [2.619, 8.9, 7.73], [6.53, 4.688, 8.436], [1.635, 10.387, 11.529], [6.456, 3.345, 11.831], [3.077, 2.262, 8.563], [6.088, 8.315, 7.382], [6.265, 6.781, 6.892], [0.245, 6.53, 9.846], [1.542, 2.57, 12.053], [3.602, 1.123, 5.905], [8.448, 0.899, 12.984], [8.343, 5.433, 6.592], [1.749, 6.509, 8.093], [6.342, 10.213, 11.852], [0.913, 3.473, 15.068], [5.746, 3.326, 8.814], [9.318, 0.918, 9.276], [4.895, 7.799, 10.114], [5.972, 8.356, 9.015], [3.092, 10.142, 5.402], [4.138, 3.494, 8.663], [5.75, 0.161, 14.428], [-0.321, 7.783, 21.352], [-0.272, 9.535, 23.307], [8.843, 5.859, 19.013], [1.094, 9.533, 21.832], [2.965, 6.441, 15.486], [8.435, 2.086, 15.935], [6.342, 2.526, 21.85], [10.085, 7.589, 19.256], [4.931, 0.781, 21.362], [9.963, 0.607, 16.16], [3.589, 9.192, 16.062], [8.934, 4.277, 22.942], [0.681, 7.373, 17.617], [7.786, 9.53, 23.372], [-0.38, 4.391, 19.271], [0.778, 1.292, 17.617], [7.454, 4.276, 21.564], [8.095, 6.64, 15.978], [6.342, 6.027, 21.85], [2.529, 9.531, 23.366], [7.788, 6.03, 23.372], [1.093, 2.532, 21.829], [6.148, 9.568, 19.667], [4.807, 7.929, 19.156], [0.367, 0.673, 14.363], [6.215, 2.41, 19.621], [6.346, 9.528, 21.846], [3.599, 9.633, 19.085], [3.218, 7.186, 18.206], [4.972, 2.526, 23.323], [4.927, 4.276, 21.364], [1.092, 6.033, 21.832], [2.208, 7.783, 21.548], [8.955, 2.743, 18.988], [7.457, 7.778, 21.559], [8.932, 7.779, 22.942], [5.082, 4.146, 19.125], [5.808, 6.033, 19.592], [4.928, 7.772, 21.363], [7.787, 2.526, 23.376], [8.934, 0.78, 22.941], [4.973, 6.025, 23.323], [4.448, 0.419, 15.926], [-0.323, 4.282, 21.35], [4.748, 0.783, 19.216], [3.033, 1.103, 14.831], [0.766, 9.43, 16.287], [-0.27, 2.532, 23.308], [2.283, 2.736, 18.185], [6.051, 0.714, 17.462], [3.675, 4.28, 22.944], [4.972, 9.529, 23.313], [2.077, 5.898, 17.121], [0.856, 6.006, 19.798], [2.211, 0.781, 21.546], [8.696, 0.416, 18.044], [3.676, 7.779, 22.944], [3.669, 2.573, 19.651], [5.886, 7.868, 17.442], [-0.319, 0.916, 19.254], [2.207, 4.285, 21.548], [-0.272, 6.03, 23.308], [7.462, 2.28, 17.709], [-0.318, 0.786, 21.35], [3.677, 0.779, 22.943], [0.536, 9.524, 19.574], [0.934, 2.565, 19.772], [7.459, 0.779, 21.556], [9.695, 7.81, 16.063], [2.53, 2.532, 23.359], [2.53, 6.033, 23.363], [1.643, 2.109, 13.976], [3.962, 0.278, 12.418], [3.323, 5.773, 12.506], [10.078, 8.038, 13.739], [7.32, 6.342, 17.782], [6.502, 4.079, 17.639], [3.578, 1.349, 17.52], [0.624, 5.265, 13.126], [7.232, 9.493, 17.816], [1.887, 4.552, 11.748], [2.042, 6.734, 13.736], [2.149, 9.0, 17.763], [9.545, 9.952, 13.674], [8.39, 2.594, 13.941], [0.893, 4.252, 17.734], [3.495, 4.42, 17.843], [2.007, 9.832, 14.791], [9.333, 5.022, 12.033], [4.624, 7.476, 15.745], [0.362, 6.042, 15.569], [8.782, 9.611, 15.527], [8.73, 9.17, 11.903], [8.728, 8.227, 17.961], [7.406, 5.887, 14.378]]}, "run_times": ["melt and quench of 2 cells with the learned potential PET-MAD, 64 runs (168 atoms): 2,048 to 5,435 s each on 4 vCPUs (AMD EPYC, Intel Xeon).", "r²SCAN relaxation, 128 runs (168 atoms): 111 to 1,016 s each on 16 vCPUs (AMD EPYC, Intel Xeon).", "HSE06 single point, 4 runs (168 atoms): 385 to 671 s each on 16 vCPUs (AMD EPYC, Intel Xeon)."]}